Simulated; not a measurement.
{"formula": "V3Cr3Mn2", "space_group": "Pmmm", "property": "Bader charges", "method": {"name": "r²SCAN, with Bader's analysis of the density", "program": "our DFT code", "known_error": "In our tests on over 100 crystals, our DFT code's and VASP's mean charges of an element differed by 0.01 e in the median, and by about 0.3 e at most, in perchlorates, where our DFT code's match a calculation with all the electrons."}, "notes": ["Sites are numbered by element in the order of the structure's list, and are given only where an element's atoms differ by 0.05 e or more.", "A Bader charge is not an oxidation state: in a salt it's usually smaller, and in an alloy it also counts how the atoms share the space.", "Our own script averages the atoms' charges, and gives any maximum of the density on a bond between two like atoms of a non-metal or metalloid to those atoms.", "Electrons between the atoms, as in an electride, count as an atom's unless the density has a maximum there.", "The remaining notes are on the crystal's structure and ground state.", "r²SCAN puts the magnetic metals Cr, Fe and Co too low in energy beside many of their compounds, so one that has been made can seem unstable, most of all where that element is among its competing phases.", "r²SCAN can give a metal moments that are too large, or that the real one lacks, and can choose the wrong order.", "r²SCAN's large moments on V or Cr made several metals' volumes over 5% too large in our tests."], "structure": {"cell": {"a": 4.17, "b": 4.187, "c": 5.94}, "sites": [["V", "1a", 0, 0, 0], ["V", "1c", 0, 0, 0.5], ["V", "1f", 0.5, 0.5, 0], ["Cr", "1h", 0.5, 0.5, 0.5], ["Cr", "2r", 0, 0.5, 0.2508], ["Mn", "2s", 0.5, 0, 0.2495]], "relaxed_in": "r²SCAN", "starting_structure": "a calculated one from the Alexandria database"}, "values": {"mean_charges_e": {"V": 0.55, "Cr": -0.13, "Mn": -0.62}, "charges_of_unlike_sites_e": {"Cr1": 0.06, "Cr2": -0.23}, "mean_basin_volumes_Å3": {"V": 11.4, "Cr": 13.3, "Mn": 14.7}}, "ground_state": {"method": "r²SCAN", "program": "our DFT code", "energy_above_hull_meV_per_atom": 21, "magnetic_order": "ferrimagnetic"}, "run_times": {"this_property": ["Our DFT code, r²SCAN single point with Bader charges (8 atoms, 840 k-points, spin-polarised): 41 s on 16 vCPUs (AMD EPYC)."]}}